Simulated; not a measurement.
{"formula": "Sm3MnAlS7", "space_group": "P6_3", "property": "Bader charges", "method": {"name": "r²SCAN, with Bader's analysis of the density", "program": "our DFT code", "known_error": "In our tests on ten compounds of lanthanides with 4f in the core, our DFT code's charge on the lanthanide was 0.03 to 0.08 e higher than VASP's, and no other element's differed by more."}, "notes": ["Sites are numbered by element in the order of the structure's list, and are given only where an element's atoms differ by 0.05 e or more.", "A Bader charge is not an oxidation state: in a salt it's usually smaller, and in an alloy it also counts how the atoms share the space.", "Our own script averages the atoms' charges, and gives any maximum of the density on a bond between two like atoms of a non-metal or metalloid to those atoms.", "The remaining notes are on the crystal's structure and ground state.", "Sm is calculated as trivalent, with its 4f electrons held in the core, so their moment and levels are left out. Its PAW file is pslibrary's, regenerated with an added f projector that was set by agreement with VASP.", "Sm's empty 4f level may really lie below the conduction band, and narrow the gap.", "r²SCAN can choose the wrong magnetic order, or give one to a crystal that really has none."], "caution": "The crystal's structure or ground state is in some doubt; see the notes after the results.", "structure": {"cell": {"a": 9.856, "c": 6.156}, "sites": [["Sm", "6c", 0.15, 0.3784, 0], ["Mn", "2a", 0, 0, 0.3104], ["Al", "2b", "1/3", "2/3", 0.4221], ["S", "2b", "1/3", "2/3", 0.784], ["S", "6c", 0.0954, 0.5745, 0.2715], ["S", "6c", 0.0991, 0.2397, 0.5751]], "relaxed_in": "r²SCAN", "starting_structure": "a calculated one from the Materials Project"}, "values": {"mean_charges_e": {"Sm": 1.99, "Mn": 1.21, "Al": 2.36, "S": -1.36}, "charges_of_unlike_sites_e": {"S1": -1.42, "S2": -1.4, "S3": -1.29}, "mean_basin_volumes_Å3": {"Sm": 17.7, "Mn": 10.8, "Al": 4.9, "S": 27.2}}, "ground_state": {"method": "r²SCAN", "program": "our DFT code", "energy_above_hull_meV_per_atom": 0, "magnetic_order_without_4f_moments": "antiferromagnetic"}, "notes_on_the_results": {"notes": ["The remaining notes are on the crystal's structure and ground state.", "Without a U, the gap in r²SCAN of a compound with moments on an open d shell can be several times too narrow."]}, "run_times": {"this_property": ["Our DFT code, r²SCAN single point with Bader charges (24 atoms, 96 k-points, spin-polarised): 44 s on 16 vCPUs (AMD EPYC)."]}}